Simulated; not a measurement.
{"formula": "Ca3TeSe2", "space_group": "P-3m1", "property": "Bader charges", "method": {"name": "r²SCAN+rVV10, with Bader's analysis of the density", "program": "our DFT code", "known_error": "In our tests on over 100 crystals, our DFT code's and VASP's mean charges of an element differed by 0.01 e in the median, and by about 0.3 e at most, in perchlorates, where our DFT code's match a calculation with all the electrons."}, "notes": ["A Bader charge is not an oxidation state: in a salt it's usually smaller, and in an alloy it also counts how the atoms share the space.", "Our own script averages the atoms' charges, and gives any maximum of the density on a bond between two like atoms of a non-metal or metalloid to those atoms.", "The values leave out spin–orbit coupling.", "The remaining notes are on the crystal's structure and ground state.", "The gap in r²SCAN+rVV10 is typically 20 to 30% too narrow, by our tests.", "With spin–orbit coupling a gap in r²SCAN+rVV10 is usually too narrow, so it needn't be nearer the real one than the gap without."], "values": {"mean_charges_e": {"Ca": 1.49, "Te": -1.45, "Se": -1.51}, "mean_basin_volumes_Å3": {"Ca": 14.1, "Te": 45.9, "Se": 39.1}}, "structure": {"cell": {"a": 4.276, "c": 10.509}, "sites": [["Ca", "1a", 0, 0, 0], ["Ca", "2d", "1/3", "2/3", 0.3185], ["Te", "1b", 0, 0, 0.5], ["Se", "2d", "1/3", "2/3", 0.8405]], "relaxed_in": "r²SCAN+rVV10", "starting_structure": "a calculated one from the Open Quantum Materials Database"}, "ground_state": {"method": "r²SCAN+rVV10", "program": "our DFT code", "energy_above_hull_meV_per_atom": 18, "magnetic_order": "none"}, "run_times": {"this_property": ["Our DFT code, r²SCAN+rVV10 single point with Bader charges (6 atoms, 243 k-points): 10 s on 4 vCPUs (AMD EPYC)."]}}